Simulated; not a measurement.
{"material": "amorphous Ti₀.₉Ga₀.₁O₁.₉₅ on GaN", "family": "amorphous insulators on GaN and silicon carbide", "design": {"channel": "GaN", "host": "Ti", "guest": "Ga", "share": 0.1, "nitrogen": 0}, "what": "one cell of amorphous Ti₀.₉Ga₀.₁O₁.₉₅", "formula": "Ga4Ti32O70", "method": "Quenched from the melt with the learned potential PET-MAD, which also gave the vibrations, and relaxed with its cell in r²SCAN (our DFT code). The gap with vibrations is from one snapshot, so its difference from the gap at rest is noisy. A gap is at Γ. It passes over one filled level for every 20 anions, and up to as many empty ones that are spread over fewer than ten atoms. Our DFT code is version 0.2.0, and VASP is version 6.6.1, in our patched build r10. PET-MAD gives forces in two ways, as the gradient of its energy and by a quicker direct prediction, which needn't agree with it. This cell was quenched with the gradient, and the glasses in the method's own check against measurements with the direct forces. The optical permittivity is from r²SCAN in VASP.", "check_against_measurements": {"summary": "Barriers for holes were compared with 18 photoemission values from three groups, mostly of simple oxides on GaN. A change of insulator within one group's values was 0.63 eV off, against 1.03 eV for predicting no change, but among the metal oxides alone it was hardly better than predicting no change. Barriers for electrons failed the same check (1.6 eV off, no better than no change), and oxynitrides, the interface's own dipole and the other properties are unchecked.", "properties": {"barrier for holes": {"bar": "missed, with an error in a change of 0.63 eV, where 0.5 was allowed and predicting no change gives 1.03", "least_change_taken_as_resolved": "0.65 eV"}}, "failed": {"barrier for electrons": "an error in a change of 1.63 eV, against a bar of 0.50 and 1.60 for predicting no change"}}, "known_limit": "Against 12 measured cases on GaN and SiC, ten of this method's conduction edges were within about 0.8 eV, as often high as low. MgO's was about 3 eV too low, and that of an oxide of Al and Ti 1.5 eV too high. So a change in the barrier for electrons between insulators was no better than predicting none.", "caveats": ["By our own rule, a cell is partly crystallised if its cations' strongest Bragg peak is over half a perfect crystal's. Glassy ones have 0.15 to 0.4 of it, and some lie between.", "The hybrid's gaps of these glasses can miss those of real films by about 2 eV either way. Silica's is 9.9 eV against a measured 8.9 (Afanas'ev and Stesmans, 2000), and MgO's barriers on GaN are 2.3 eV for holes and 0.1 for electrons, against a measured 1.2 and 2.8 (Supardan and colleagues, 2019)."], "quench_ps": 14.1, "partly_crystallised": false, "density_g_cm3": 3.547, "optical_permittivity_zz": 4.69, "gap_ev": {"r2scan": 3.277, "hse06": 4.468, "dielectric_dependent_pbe0": 4.882, "dielectric_dependent_pbe0_with_vibrations": 4.441}, "cations": {"Ga": {"anions_around": 4.5, "median_bond_angstrom": 1.868}, "Ti": {"anions_around": 5.531, "median_bond_angstrom": 1.927}}, "largest_force_left_ev_angstrom": 0.111, "structure_from_learned_potential": {"lattice_angstrom": [[11.251, 0.0, 0.0], [0.0, 11.251, 0.0], [0.0, 0.0, 11.251]], "sites_fractional": [["O", 0.287, 0.7092, 0.3396], ["O", 0.7107, 0.6224, 0.3134], ["O", 0.7279, 0.7348, 0.5112], ["O", 0.8533, 0.73, 0.149], ["O", 0.4234, 0.3163, 0.9683], ["O", 0.6096, 0.2085, 0.9264], ["Ti", 0.3715, 0.7995, 0.2335], ["Ti", 0.186, 0.4582, 0.5148], ["Ti", 0.6909, 0.2349, 0.2584], ["Ti", 0.3838, 0.3875, 0.8322], ["Ti", 0.0101, 0.838, 0.8409], ["Ti", 0.1529, 0.4284, 0.2111], ["Ti", 0.7342, 0.2218, 0.834], ["O", 0.2296, 0.3642, 0.8177], ["O", 0.8398, 0.8194, 0.8913], ["O", 0.8053, 0.977, 0.5136], ["Ti", 0.9654, 0.3746, 0.6286], ["O", 0.4241, 0.5575, 0.8898], ["O", 0.7987, 0.4425, 0.6009], ["Ti", 0.6243, 0.4791, 0.2562], ["O", 0.5683, 0.5975, 0.5647], ["O", 0.657, 0.6136, 0.7678], ["Ti", 0.6105, 0.9149, 0.1779], ["Ga", 0.0108, 0.2148, 0.4117], ["O", 0.5499, 0.3353, 0.5215], ["O", 0.3618, 0.1948, 0.1871], ["O", 0.2638, 0.9036, 0.5464], ["O", 0.708, 0.494, 0.1202], ["O", 0.7993, 0.271, 0.1257], ["Ti", 0.4947, 0.6142, 0.7405], ["Ti", 0.3828, 0.341, 0.1387], ["Ti", 0.7201, 0.2863, 0.5267], ["O", 0.6948, 0.8923, 0.0422], ["Ti", 0.4526, 0.4783, 0.509], ["O", 0.5078, 0.5445, 0.3667], ["O", 0.1104, 0.7241, 0.7641], ["O", 0.9052, 0.9159, 0.3037], ["O", 0.2196, 0.3814, 0.0668], ["Ti", 0.956, 0.2258, 0.1451], ["O", 0.1427, 0.7189, 0.5081], ["O", 0.3225, 0.952, 0.3027], ["O", 0.0948, 0.3133, 0.5263], ["O", 0.0488, 0.7641, 0.9859], ["Ti", 0.8105, 0.8482, 0.6124], ["O", 0.3981, 0.7296, 0.6848], ["O", 0.477, 0.5033, 0.1364], ["O", 0.452, 0.4634, 0.6939], ["Ga", 0.3376, 0.0505, 0.1221], ["O", 0.6904, 0.1636, 0.4198], ["O", 0.5527, 0.9997, 0.8557], ["Ga", 0.4247, 0.2405, 0.5808], ["O", 0.7228, 0.3762, 0.3492], ["O", 0.4603, 0.9422, 0.1319], ["Ti", 0.4666, 0.1364, 0.8804], ["O", 0.697, 0.2272, 0.6754], ["O", 0.56, 0.3125, 0.2133], ["O", 0.5286, 0.7575, 0.2409], ["O", 0.9534, 0.6879, 0.3836], ["O", 0.3148, 0.5735, 0.5316], ["O", 0.0582, 0.292, 0.264], ["Ti", 0.5887, 0.7027, 0.4108], ["O", 0.0745, 0.9779, 0.864], ["O", 0.3469, 0.7252, 0.0908], ["O", 0.0604, 0.5169, 0.6161], ["O", 0.8892, 0.1502, 0.3059], ["O", 0.4237, 0.2317, 0.7456], ["Ti", 0.8209, 0.4289, 0.0294], ["Ti", 0.7824, 0.0171, 0.3621], ["Ti", 0.0379, 0.6955, 0.6311], ["Ti", 0.7698, 0.7244, 0.0071], ["O", 0.4648, 0.7908, 0.4626], ["O", 0.6938, 0.865, 0.3261], ["Ti", 0.3241, 0.7521, 0.5376], ["Ti", 0.0249, 0.6176, 0.0327], ["O", 0.9668, 0.8587, 0.6664], ["Ti", 0.7339, 0.5918, 0.6281], ["O", 0.669, 0.0644, 0.2244], ["Ti", 0.8286, 0.7465, 0.3065], ["O", 0.341, 0.0855, 0.9595], ["O", 0.3254, 0.3601, 0.5204], ["O", 0.1049, 0.5934, 0.1791], ["Ti", 0.7062, 0.9483, 0.8729], ["O", 0.0964, 0.5303, 0.9206], ["O", 0.9779, 0.407, 0.0773], ["Ti", 0.27, 0.0184, 0.4374], ["O", 0.1271, 0.5069, 0.3767], ["O", 0.9708, 0.059, 0.119], ["O", 0.1092, 0.0719, 0.3862], ["O", 0.8714, 0.6677, 0.6605], ["O", 0.7054, 0.8842, 0.7209], ["O", 0.2988, 0.4089, 0.2669], ["O", 0.8898, 0.2532, 0.5271], ["Ti", 0.052, 0.9767, 0.2514], ["O", 0.9984, 0.3354, 0.7763], ["O", 0.8021, 0.0749, 0.8637], ["O", 0.0567, 0.2201, 0.9954], ["Ti", 0.1013, 0.3692, 0.9168], ["Ti", 0.4654, 0.6258, 0.0384], ["Ga", 0.0938, 0.0607, 0.997], ["O", 0.3776, 0.1164, 0.4959], ["O", 0.6115, 0.686, 0.9994], ["O", 0.8644, 0.5874, 0.9727], ["O", 0.1803, 0.0081, 0.1248], ["O", 0.7901, 0.3635, 0.8888], ["O", 0.1064, 0.8286, 0.2594], ["Ti", 0.1179, 0.6832, 0.3366]]}, "structure_after_r2scan": {"lattice_angstrom": [[11.408, -0.123, -0.203], [-0.123, 11.122, -0.108], [-0.203, -0.108, 10.819]], "sites_fractional": [["O", 0.2841, 0.7151, 0.3539], ["O", 0.7271, 0.6213, 0.3313], ["O", 0.7592, 0.7385, 0.5517], ["O", 0.755, 0.7681, 0.1186], ["O", 0.4326, 0.3088, 0.9688], ["O", 0.6061, 0.1484, 0.8992], ["Ti", 0.3896, 0.7961, 0.2591], ["Ti", 0.199, 0.4579, 0.514], ["Ti", 0.6903, 0.2239, 0.2446], ["Ti", 0.3845, 0.4007, 0.8385], ["Ti", 0.022, 0.8414, 0.8497], ["Ti", 0.1609, 0.4282, 0.2187], ["Ti", 0.7333, 0.2, 0.8155], ["O", 0.2307, 0.3715, 0.8131], ["O", 0.8435, 0.8135, 0.8668], ["O", 0.7956, 0.9835, 0.5347], ["Ti", 0.9671, 0.4146, 0.6311], ["O", 0.4051, 0.559, 0.9057], ["O", 0.7816, 0.4471, 0.5889], ["Ti", 0.6225, 0.4753, 0.2552], ["O", 0.5882, 0.6098, 0.5883], ["O", 0.6947, 0.6095, 0.8027], ["Ti", 0.62, 0.8961, 0.1584], ["Ga", 0.0187, 0.2155, 0.425], ["O", 0.5494, 0.3331, 0.5132], ["O", 0.3696, 0.1932, 0.1982], ["O", 0.2627, 0.8702, 0.5529], ["O", 0.7044, 0.4947, 0.1169], ["O", 0.8071, 0.2688, 0.1313], ["Ti", 0.5187, 0.6304, 0.7867], ["Ti", 0.3839, 0.339, 0.1448], ["Ti", 0.7296, 0.2945, 0.5132], ["O", 0.6508, 0.9108, 0.991], ["Ti", 0.4725, 0.4826, 0.5299], ["O", 0.53, 0.5473, 0.3828], ["O", 0.1291, 0.751, 0.7658], ["O", 0.899, 0.8974, 0.3033], ["O", 0.2275, 0.3784, 0.0652], ["Ti", 0.9653, 0.2234, 0.1328], ["O", 0.0576, 0.7178, 0.4721], ["O", 0.3298, 0.9508, 0.3099], ["O", 0.0975, 0.3246, 0.5336], ["O", 0.0419, 0.7736, 0.0047], ["Ti", 0.7965, 0.897, 0.6728], ["O", 0.4281, 0.7347, 0.7065], ["O", 0.4753, 0.5023, 0.1464], ["O", 0.4817, 0.4719, 0.7176], ["Ga", 0.3352, 0.0396, 0.1529], ["O", 0.6973, 0.1578, 0.4078], ["O", 0.4636, 0.9949, 0.8123], ["Ga", 0.4283, 0.2382, 0.5745], ["O", 0.7248, 0.3703, 0.3453], ["O", 0.4684, 0.9426, 0.1455], ["Ti", 0.4332, 0.1416, 0.8781], ["O", 0.6858, 0.2304, 0.6654], ["O", 0.5633, 0.3079, 0.2021], ["O", 0.5367, 0.7357, 0.2036], ["O", 0.9563, 0.6642, 0.2266], ["O", 0.3312, 0.5819, 0.5373], ["O", 0.0628, 0.2845, 0.2647], ["Ti", 0.6269, 0.7036, 0.436], ["O", 0.0751, 0.9899, 0.8633], ["O", 0.3354, 0.7302, 0.1108], ["O", 0.1061, 0.529, 0.6268], ["O", 0.9122, 0.1177, 0.3284], ["O", 0.414, 0.2371, 0.7446], ["Ti", 0.8222, 0.4309, 0.0299], ["Ti", 0.783, 0.0053, 0.3692], ["Ti", 0.0403, 0.6947, 0.636], ["Ti", 0.7495, 0.7164, 0.946], ["O", 0.4841, 0.7899, 0.4427], ["O", 0.6893, 0.854, 0.3383], ["Ti", 0.3642, 0.7478, 0.546], ["Ti", 0.0254, 0.6228, 0.0501], ["O", 0.9483, 0.8369, 0.676], ["Ti", 0.757, 0.5983, 0.6495], ["O", 0.6904, 0.0466, 0.2101], ["Ti", 0.8266, 0.7436, 0.2647], ["O", 0.3082, 0.0904, 0.9707], ["O", 0.3369, 0.3669, 0.5355], ["O", 0.1488, 0.5902, 0.1658], ["Ti", 0.619, 0.9701, 0.8427], ["O", 0.0939, 0.5428, 0.9231], ["O", 0.9792, 0.4149, 0.078], ["Ti", 0.2613, 0.999, 0.4516], ["O", 0.1253, 0.511, 0.3746], ["O", 0.9632, 0.0623, 0.114], ["O", 0.1178, 0.0716, 0.4064], ["O", 0.9173, 0.5927, 0.6866], ["O", 0.6487, 0.8541, 0.727], ["O", 0.3038, 0.4048, 0.2813], ["O", 0.8926, 0.2729, 0.5286], ["Ti", 0.0384, 0.9918, 0.2567], ["O", 0.9922, 0.3579, 0.775], ["O", 0.7753, 0.0385, 0.7867], ["O", 0.0595, 0.2252, 0.9866], ["Ti", 0.1095, 0.3837, 0.9178], ["Ti", 0.457, 0.6409, 0.0615], ["Ga", 0.1411, 0.0819, 0.9858], ["O", 0.3671, 0.1001, 0.5158], ["O", 0.5708, 0.6989, 0.9499], ["O", 0.8604, 0.5953, 0.9841], ["O", 0.172, 0.0297, 0.1437], ["O", 0.7834, 0.3421, 0.8932], ["O", 0.1108, 0.8495, 0.2737], ["Ti", 0.1183, 0.6924, 0.3189]]}, "run_times": ["r²SCAN and HSE06 on the channel's crystal in our DFT code (4 atoms): 11 s on 16 vCPUs (Intel Xeon).", "melt and quench of the insulator on the channel with PET-MAD, 10 runs (289 atoms): 696 to 1,691 s each on 16 vCPUs (AMD EPYC, Intel Xeon).", "r²SCAN relaxation of the stack in our DFT code, 10 runs (379 atoms): 372 to 1,015 s each on 16 vCPUs (AMD EPYC, Intel Xeon).", "melt, quench and vibrations of the glass with PET-MAD, on its energy's gradient, 6 runs (106 atoms): 3,658 to 5,012 s each on 4 vCPUs (AMD EPYC).", "r²SCAN relaxation of the glass in our DFT code, 6 runs (106 atoms): 174 to 737 s each on 16 vCPUs (AMD EPYC, Intel Xeon).", "levels of the glass in our DFT code, once with HSE06 and twice with dielectric-dependent PBE0, 6 runs (106 atoms): 296 to 1,195 s each on 16 vCPUs (AMD EPYC, Intel Xeon)."]}